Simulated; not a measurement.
{"series": "Ions by the loss of CO from RuI(CO)ₙ, in the gas", "what_changes": "the number of CO ligands, n", "about": "These values are gathered from the members' own records, and the series may have further members that aren't given here. A pair of members is compared in the methods that have both. The methods disagree on it if two put it in opposite orders, each by more than any stated margin, and it's otherwise too close to tell if one is within that margin. Signs are counted likewise. A percentage is null where the mean size is within the margin. Agreement between methods doesn't show that they're right.", "quantities": [{"quantity": "the threshold at 0 K of dissociative ionisation, in eV", "methods_and_checks": ["A threshold is the least energy that an electron has to bring for the parts at rest, with no barrier or resonance calculated, and a negative one means that the step gives out energy. Single points in PySCF, in a triple-zeta basis with diffuse functions (quadruple zeta for CCSD(T)), on ωB97X-D3(BJ) structures, with a shared spin–orbit shift and, unless the value is vertical, zero-point energy. A member may never have been made. Each ion has the lowest form that any start reached. Other isomers weren't searched for, and may lie lower. The check that follows covers only the members that are marked as within it. On 16 measured thresholds of dissociative ionisation (of halomethanes, three hydrides and three carbonyls), ωB97M-V is off by a mean of 0.25 eV (2.1%), which passes the limit of 3% that was set beforehand, as do its trends."], "members": [{"member": "e⁻ + RuI(CO) → RuI⁺ + CO + 2 e⁻", "note": "The methods disagree on the spin of RuI(CO): the doublet is lower in B2GP-PLYP-D3(BJ), by up to 0.02 eV. The relaxed RuI(CO) is taken as the quartet in every method.", "ωB97M-V": 9.56, "PBE0-D3(BJ)": 9.79, "r²SCAN-D4": 9.91, "B2GP-PLYP-D3(BJ)": 9.73, "CCSD(T)": 9.64}, {"member": "e⁻ + RuI(CO)2 → RuI(CO)⁺ + CO + 2 e⁻", "ωB97M-V": 10.06, "PBE0-D3(BJ)": 10.36, "r²SCAN-D4": 10.54, "B2GP-PLYP-D3(BJ)": 10.45, "CCSD(T)": 10.19}, {"member": "e⁻ + RuI(CO)3 → RuI(CO)2⁺ + CO + 2 e⁻", "ωB97M-V": 9.64, "PBE0-D3(BJ)": 9.84, "r²SCAN-D4": 9.84, "B2GP-PLYP-D3(BJ)": 9.72, "CCSD(T)": 9.59}, {"member": "e⁻ + RuI(CO)4 → RuI(CO)3⁺ + CO + 2 e⁻", "ωB97M-V": 8.93, "PBE0-D3(BJ)": 9.11, "r²SCAN-D4": 9.14, "B2GP-PLYP-D3(BJ)": 9.1}], "agreement": {"margin": 0.05, "all methods": {"on_each_member's_sign": {"agree": 4, "disagree": 0}, "on_each_pair's_order": {"agree": 5, "disagree": 1}}, "PBE0-D3(BJ) against ωB97M-V": {"on_each_member's_sign": {"agree": 4, "disagree": 0}, "on_each_pair's_order": {"agree": 5, "disagree": 0, "too_close_to_tell": 1}, "mean_difference": 0.227, "mean_absolute_difference_as_percent_of_the_mean_size": 2.4, "mean_absolute_difference_in_changes_between_members_as_percent_of_their_mean_size": 11.2}, "r²SCAN-D4 against ωB97M-V": {"on_each_member's_sign": {"agree": 4, "disagree": 0}, "on_each_pair's_order": {"agree": 5, "disagree": 1}, "mean_difference": 0.31, "mean_absolute_difference_as_percent_of_the_mean_size": 3.2, "mean_absolute_difference_in_changes_between_members_as_percent_of_their_mean_size": 28.2}, "B2GP-PLYP-D3(BJ) against ωB97M-V": {"on_each_member's_sign": {"agree": 4, "disagree": 0}, "on_each_pair's_order": {"agree": 5, "disagree": 0, "too_close_to_tell": 1}, "mean_difference": 0.202, "mean_absolute_difference_as_percent_of_the_mean_size": 2.1, "mean_absolute_difference_in_changes_between_members_as_percent_of_their_mean_size": 26.8}, "CCSD(T) against ωB97M-V": {"on_each_member's_sign": {"agree": 3, "disagree": 0}, "on_each_pair's_order": {"agree": 2, "disagree": 0, "too_close_to_tell": 1}, "mean_difference": 0.0533, "mean_absolute_difference_as_percent_of_the_mean_size": 0.9, "mean_absolute_difference_in_changes_between_members_as_percent_of_their_mean_size": 36.0}}}, {"quantity": "the threshold at 0 K of dissociative attachment, with the electron on what remains, in eV", "methods_and_checks": ["A threshold is the least energy that an electron has to bring for the parts at rest, with no barrier or resonance calculated, and a negative one means that the step gives out energy. Single points in PySCF, in a triple-zeta basis with diffuse functions (quadruple zeta for CCSD(T)), on ωB97X-D3(BJ) structures, with a shared spin–orbit shift and, unless the value is vertical, zero-point energy. A member may never have been made. Each ion has the lowest form that any start reached. Other isomers weren't searched for, and may lie lower. Thresholds of attachment aren't checked against measurements."], "members": [{"member": "e⁻ + RuI(CO) → RuI⁻ + CO", "note": "The methods disagree on the spin of RuI(CO): the doublet is lower in B2GP-PLYP-D3(BJ), by up to 0.02 eV. The relaxed RuI(CO) is taken as the quartet in every method.", "ωB97M-V": 0.11, "PBE0-D3(BJ)": 0.5, "r²SCAN-D4": 0.59, "B2GP-PLYP-D3(BJ)": 0.39, "CCSD(T)": 0.19}, {"member": "e⁻ + RuI(CO)2 → RuI(CO)⁻ + CO", "ωB97M-V": -0.63, "PBE0-D3(BJ)": -0.33, "r²SCAN-D4": -0.18, "B2GP-PLYP-D3(BJ)": -0.47, "CCSD(T)": -0.58}, {"member": "e⁻ + RuI(CO)3 → RuI(CO)2⁻ + CO", "note": "ωB97M-V is 0.39 eV from CCSD(T) for this value, so the main value is unsure.", "ωB97M-V": -1.31, "PBE0-D3(BJ)": -1.23, "r²SCAN-D4": -1.33, "B2GP-PLYP-D3(BJ)": -1.78, "CCSD(T)": -1.69}, {"member": "e⁻ + RuI(CO)4 → RuI(CO)3⁻ + CO", "ωB97M-V": -1.67, "PBE0-D3(BJ)": -1.58, "r²SCAN-D4": -1.63, "B2GP-PLYP-D3(BJ)": -1.97}], "agreement": {"margin": 0.05, "all methods": {"on_each_member's_sign": {"agree": 4, "disagree": 0}, "on_each_pair's_order": {"agree": 6, "disagree": 0}}, "PBE0-D3(BJ) against ωB97M-V": {"on_each_member's_sign": {"agree": 4, "disagree": 0}, "on_each_pair's_order": {"agree": 6, "disagree": 0}, "mean_difference": 0.215, "mean_absolute_difference_as_percent_of_the_mean_size": 23.1, "mean_absolute_difference_in_changes_between_members_as_percent_of_their_mean_size": 18.9}, "r²SCAN-D4 against ωB97M-V": {"on_each_member's_sign": {"agree": 4, "disagree": 0}, "on_each_pair's_order": {"agree": 6, "disagree": 0}, "mean_difference": 0.237, "mean_absolute_difference_as_percent_of_the_mean_size": 26.6, "mean_absolute_difference_in_changes_between_members_as_percent_of_their_mean_size": 31.7}, "B2GP-PLYP-D3(BJ) against ωB97M-V": {"on_each_member's_sign": {"agree": 4, "disagree": 0}, "on_each_pair's_order": {"agree": 6, "disagree": 0}, "mean_difference": -0.0825, "mean_absolute_difference_as_percent_of_the_mean_size": 32.5, "mean_absolute_difference_in_changes_between_members_as_percent_of_their_mean_size": 45.0}, "CCSD(T) against ωB97M-V": {"on_each_member's_sign": {"agree": 3, "disagree": 0}, "on_each_pair's_order": {"agree": 3, "disagree": 0}, "mean_difference": -0.0833, "mean_absolute_difference_as_percent_of_the_mean_size": 24.9, "mean_absolute_difference_in_changes_between_members_as_percent_of_their_mean_size": 32.4}}}]}